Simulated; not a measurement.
{"formula": "CaAu2ZnAl2", "space_group": "P-3m1", "property": "electric field gradients and quadrupole couplings", "method": {"name": "r²SCAN", "program": "dft", "known_error": "These runs use's own PAW data, which differ from the ground state's."}, "notes": ["The gradients are for atoms at rest. Vzz is the tensor's principal value of largest size. A coupling is the size of eQVzz/h, for the isotope's tabulated quadrupole moment Q (Stone, IAEA, INDC(NDS)-0833, 2021).", "Spin–orbit coupling is left out, which can move the gradients at and beside Au. In our tests it moved some heavy elements' by next to nothing, and Bi's in Bi₂Se₃ by over half."], "caution": "Some of these results are doubtful; see the notes after them.", "values": {"sites": {"Ca": {"Vzz_1e21_V_per_m2": -0.77, "asymmetry": 0.0, "isotope": "43Ca", "quadrupole_coupling_size_MHz": 0.761, "highest_NQR_line_MHz": 0.163}, "Au": {"Vzz_1e21_V_per_m2": 11.9, "asymmetry": 0.0, "Vzz_axis": "along c (towards a neighbouring Al)", "isotope": "197Au", "quadrupole_coupling_size_MHz": 157, "highest_NQR_line_MHz": 78.7}, "Zn": {"Vzz_1e21_V_per_m2": 1.32, "asymmetry": 0.0, "isotope": "67Zn", "quadrupole_coupling_size_MHz": 3.89, "highest_NQR_line_MHz": 1.17}, "Al": {"Vzz_1e21_V_per_m2": 2.21, "asymmetry": 0.0, "isotope": "27Al", "quadrupole_coupling_size_MHz": 7.84, "highest_NQR_line_MHz": 2.35}}}, "structure": {"cell": {"a": 4.365, "c": 7.064}, "sites": [["Ca", "1a", 0, 0, 0], ["Au", "2d", "1/3", "2/3", 0.2937], ["Zn", "1b", 0, 0, 0.5], ["Al", "2d", "1/3", "2/3", 0.6816]], "relaxed_in": "r²SCAN", "starting_structure": "a calculated one from the Alexandria database"}, "ground_state": {"method": "r²SCAN", "program": "dft", "energy_above_hull_meV_per_atom": 68, "magnetic_order": "none"}, "notes_on_the_results": {"notes": ["By Löwdin's projections in the DFT code, Au's d orbitals hold 9.60 electrons, and dxy + dx²−y² − (dxz + dyz)/2 − dz² is −0.05, with z along the axis of Vzz. These counts move charge from anions to cations, so they compare only between sites with like neighbours, and to about 0.03 electron. A positive imbalance makes Vzz more positive, but uneven p orbitals, which aren't counted, often outweigh it.", "The gradient at Au is less sure than the known error says. Those of linear gold(I) were 11 to 38% too small, and those of square-planar gold(III) up to 1.9 mm/s off, most of all where the measured one is near zero.", "At Ca, Zn and Al, a coarser mesh of k-points may change the gradient by up to a quarter, or by 0.04 × 10²¹ V/m² where it is small."]}, "run_times": {"this_property": ["r²SCAN single point with electric field gradients (6 atoms, 3,600 k-points): 60 s on 4 vCPUs (Intel Xeon).", "r²SCAN single point with electric field gradients on a coarser k-mesh as a check (6 atoms, 1,944 k-points): 33 s on 4 vCPUs (Intel Xeon).", "r²SCAN single point (6 atoms, 847 k-points): 15 s on 4 vCPUs (Intel Xeon).", "Together these used 7.2 vCPU-minutes."]}}